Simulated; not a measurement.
{"material": "amorphous Si₇₃Ca₁₅Al₁₂ oxynitride with 69% N", "family": "silicate glasses and oxynitrides", "design": {"base": "Si", "second": "Al", "second_percent": 12, "third": "Ca", "third_percent": 15, "fourth": null, "fourth_percent": 0, "nitrogen": 69}, "nominal_atomic_percent": {"Al": 5.15, "Ca": 6.44, "N": 39.4, "O": 17.7, "Si": 31.32}, "method": "One cell of this glass, which learned potentials quenched from the melt and DFT then relaxed. One cell's values scatter about the glass's. Springs kept the hot anions from pairing. So fast a quench leaves more disorder than a real glass has, and the composition may really crystallise or unmix. VASP then calculated the cells in r²SCAN+rVV10 at one k-point, without spin. A cell counts as relaxed if no force is over 0.15 eV/Å. A learned potential proposes how the ions follow a strain or a field, and directions in which it slides are pinned. That can leave one cell's modulus a fifth too high. The moduli are Voigt's averages, an upper bound. Neighbours are counted within 1.32 times the cation's usual distance to its three nearest anions, and their means are over the cations. The mean bond length averages each kind of bond's median. The formation energy is from the elements' crystals and molecules, whose runs had their own cutoff and k-meshes, with no correction. The electrons' responses are plain r²SCAN's. The spectrum is of independent electrons on a finer mesh, with the empty bands raised by HSE06's shift. Tauc's line is fitted where α is 30,000 to 200,000 per cm, and no gap is given where it ends well below the cells' lowest transitions. The index is at 633 nm, from ε∞ in a finite field, with that spectrum's dispersion.", "check_against_measurements": {"summary": "Against measurements on dense films and bulk glasses of oxides and oxynitrides, this method's mean error, and its root-mean-square error in a change, were: density 1% low and 5% (45 cases); Young's modulus 18% low and 21% (29 cases); index 1% high and 3% (34 cases); dielectric constant κ 3% low and 37% (76 cases); Tauc gap 13% low and 23% (31 cases, and 1 with no value). Over amorphous materials of all sorts, they were 1% high and 2% for 50 bond lengths, and 1% high and 13% for 53 coordination numbers. No formation energy or thermal conductivity was compared.", "properties": {"density": {"bar": "met", "least_change_taken_as_resolved": "12%"}, "Young's modulus": {"bar": "missed, with an error in a change of 21% (23% among films), against a bar of 11% and 64% for predicting no change", "least_change_taken_as_resolved": "26%"}, "refractive index": {"bar": "missed, with an error in a change of 4.1% among films, against a bar of 3.5% and 19% for predicting no change", "least_change_taken_as_resolved": "7%"}, "dielectric constant κ": {"bar": "missed, with an error in a change of 37% (45% among films), against a bar of 15% and 90% for predicting no change", "least_change_taken_as_resolved": "45%"}, "Tauc gap": {"bar": "missed, with an error in a change of 23%, against a bar of 9% and 39% for predicting no change", "least_change_taken_as_resolved": "26%"}, "mean bond length": {"bar": "missed, with an error in a change of 2.7% among films, against a bar of 2% and 22% for predicting no change", "least_change_taken_as_resolved": "4%"}, "mean coordination number": {"bar": "missed, with an error in a change of 13% (15% among films), against a bar of 10% and 69% for predicting no change", "least_change_taken_as_resolved": "17%"}}}, "atoms_in_the_cell": {"Al": 5, "Ca": 6, "N": 39, "O": 17, "Si": 31}, "density_g_per_cm3": 2.993, "youngs_modulus_gpa": 183.738, "mean_coordination": 4.357, "mean_bond_length_angstrom": 1.894, "formation_energy_ev_per_atom": -1.733, "static_dielectric_constant": 9.267, "refractive_index": 1.923, "tauc_gap_ev": 4.697, "bulk_modulus_gpa": 132.594, "shear_modulus_gpa": 72.392, "electronic_dielectric_constant": 3.6, "hse06_gap_between_levels_at_gamma_ev": 3.987, "failures": [], "structure_from_the_learned_potential": {"cubic_cell_side_angstrom": 10.482, "positions_angstrom": {"Al": [[5.039, 6.826, 3.351], [9.625, 6.956, 6.143], [10.157, 0.33, 3.069], [2.47, 10.42, 3.068], [9.39, 2.659, 10.09]], "Ca": [[9.29, 9.704, 9.011], [4.311, 5.051, 9.155], [10.473, 5.989, 9.883], [1.476, 7.239, 3.695], [4.873, 8.995, 0.533], [6.374, 1.701, 8.638]], "N": [[6.288, 5.448, 2.936], [6.712, 8.989, 8.654], [1.041, 0.425, 1.71], [3.567, 4.609, 0.696], [5.398, 5.715, 6.353], [9.885, 9.001, 2.925], [0.072, 1.207, 9.643], [2.365, 1.479, 8.012], [5.008, 10.124, 6.544], [4.698, 0.187, 9.207], [1.951, 3.378, 2.658], [1.835, 2.952, 5.565], [8.384, 7.222, 2.012], [2.327, 9.595, 9.826], [4.236, 3.957, 4.373], [0.229, 3.188, 0.73], [9.186, 4.452, 2.481], [6.73, 6.009, 8.633], [9.343, 2.908, 4.747], [7.108, 1.6, 6.282], [8.904, 4.092, 9.047], [2.91, 5.903, 6.216], [4.886, 2.705, 2.126], [10.242, 2.473, 7.149], [2.779, 1.876, 0.22], [6.43, 0.27, 1.977], [4.621, 7.835, 4.974], [4.02, 8.075, 7.862], [2.48, 9.628, 4.931], [1.102, 5.869, 1.566], [7.005, 3.05, 3.891], [8.891, 1.477, 2.416], [5.351, 0.039, 4.168], [3.326, 7.139, 10.465], [10.432, 5.491, 6.954], [7.896, 4.272, 6.559], [2.014, 4.296, 8.277], [0.282, 0.627, 4.785], [7.929, 7.161, 6.767]], "O": [[0.469, 10.308, 7.301], [6.106, 3.643, 9.384], [3.303, 1.447, 3.774], [0.173, 8.48, 0.383], [5.663, 8.238, 2.481], [0.295, 8.31, 5.806], [2.161, 8.77, 2.198], [9.346, 6.709, 4.434], [7.552, 8.905, 4.13], [8.905, 7.557, 9.315], [4.113, 3.372, 6.979], [3.909, 0.0, 1.972], [1.571, 7.065, 8.352], [8.492, 9.769, 0.733], [7.531, 5.181, 0.548], [3.46, 6.469, 2.707], [7.899, 1.665, 10.396]], "Si": [[8.765, 7.914, 3.58], [9.472, 4.095, 7.408], [0.535, 4.319, 1.962], [4.924, 1.067, 2.64], [2.503, 3.028, 7.281], [1.484, 9.398, 0.87], [1.08, 1.735, 0.539], [3.124, 0.718, 9.426], [4.173, 4.638, 5.915], [3.329, 3.14, 1.339], [5.174, 9.434, 8.123], [6.392, 9.492, 3.156], [2.77, 2.973, 4.1], [7.754, 2.964, 5.457], [4.131, 9.436, 5.189], [4.231, 7.042, 6.431], [5.615, 3.872, 3.268], [0.662, 1.3, 8.07], [0.926, 9.814, 5.729], [7.543, 7.527, 8.432], [7.847, 5.571, 2.078], [2.839, 6.019, 1.217], [7.011, 5.718, 6.906], [8.643, 2.983, 3.192], [1.615, 5.643, 7.384], [0.222, 2.228, 5.464], [7.312, 4.683, 9.526], [7.89, 0.754, 1.271], [9.333, 8.499, 1.372], [2.767, 7.95, 9.131], [6.034, 0.582, 5.665]]}}, "structure_relaxed_by_dft": {"cubic_cell_side_angstrom": 10.463, "positions_angstrom": {"Al": [[5.026, 6.824, 3.35], [9.595, 6.96, 6.136], [10.146, 0.303, 3.049], [2.484, 10.397, 3.047], [9.365, 2.654, 10.072]], "Ca": [[9.39, 9.598, 8.991], [4.293, 5.054, 9.142], [0.039, 5.906, 9.861], [1.47, 7.222, 3.687], [4.872, 8.977, 0.527], [6.384, 1.674, 8.628]], "N": [[6.264, 5.445, 2.947], [6.683, 8.957, 8.713], [1.054, 0.426, 1.7], [3.553, 4.618, 0.698], [5.398, 5.722, 6.324], [9.877, 8.956, 2.878], [0.063, 1.2, 9.63], [2.355, 1.493, 8.001], [5.034, 10.118, 6.54], [4.689, 0.192, 9.193], [1.937, 3.369, 2.656], [1.827, 2.946, 5.558], [8.353, 7.186, 1.988], [2.318, 9.595, 9.795], [4.229, 3.938, 4.371], [0.238, 3.21, 0.704], [9.172, 4.441, 2.479], [6.69, 5.98, 8.642], [9.326, 2.902, 4.73], [7.122, 1.612, 6.284], [8.862, 4.074, 9.021], [2.908, 5.902, 6.2], [4.884, 2.712, 2.112], [10.214, 2.471, 7.135], [2.773, 1.888, 0.215], [6.43, 0.27, 1.96], [4.63, 7.841, 4.959], [4.007, 8.07, 7.84], [2.491, 9.628, 4.921], [1.094, 5.872, 1.581], [6.992, 3.038, 3.876], [8.891, 1.463, 2.402], [5.346, 0.047, 4.157], [3.285, 7.13, 10.438], [10.406, 5.488, 6.935], [7.881, 4.292, 6.53], [1.99, 4.314, 8.274], [0.272, 0.617, 4.773], [7.93, 7.18, 6.833]], "O": [[0.482, 10.289, 7.281], [6.048, 3.611, 9.348], [3.299, 1.444, 3.746], [0.202, 8.454, 0.355], [5.644, 8.225, 2.473], [0.312, 8.286, 5.777], [2.168, 8.75, 2.198], [9.289, 6.691, 4.438], [7.546, 8.89, 4.112], [8.85, 7.494, 9.442], [4.093, 3.393, 6.984], [3.913, 10.462, 1.948], [1.546, 7.08, 8.318], [8.509, 9.754, 0.694], [7.47, 5.066, 0.581], [3.447, 6.457, 2.715], [7.871, 1.689, 10.389]], "Si": [[8.75, 7.89, 3.546], [9.446, 4.094, 7.386], [0.525, 4.318, 1.964], [4.925, 1.074, 2.62], [2.482, 3.041, 7.275], [1.498, 9.379, 0.863], [1.077, 1.748, 0.538], [3.121, 0.728, 9.407], [4.171, 4.64, 5.903], [3.326, 3.142, 1.329], [5.173, 9.416, 8.119], [6.382, 9.478, 3.142], [2.764, 2.965, 4.095], [7.741, 2.971, 5.444], [4.141, 9.436, 5.196], [4.227, 7.046, 6.407], [5.6, 3.867, 3.257], [0.654, 1.306, 8.058], [0.94, 9.797, 5.71], [7.51, 7.499, 8.5], [7.817, 5.541, 2.083], [2.825, 6.024, 1.223], [7.0, 5.73, 6.908], [8.627, 2.965, 3.176], [1.604, 5.653, 7.355], [0.214, 2.218, 5.45], [7.266, 4.64, 9.515], [7.889, 0.739, 1.254], [9.311, 8.439, 1.315], [2.749, 7.952, 9.102], [6.045, 0.603, 5.649]]}}, "run_times": ["melt and quench on the learned potential PET-MAD-S 1.6 (with VASP's single points, to correct its pressure), 6 runs (98 to 100 atoms): 5,973 to 8,558 s each on 4 vCPUs (AMD EPYC).", "r²SCAN+rVV10 relaxation in VASP, 6 runs (98 to 100 atoms): 262 to 1,147 s each on 16 vCPUs (AMD EPYC, Intel Xeon).", "r²SCAN response to a field in VASP, 4 runs (98 to 100 atoms): 776 to 1,429 s each on 16 vCPUs (AMD EPYC, Intel Xeon).", "r²SCAN+rVV10 force constants in VASP, 4 runs (98 to 100 atoms): 511 to 757 s each on 16 vCPUs (AMD EPYC).", "r²SCAN+rVV10 elastic constants in VASP, 6 runs (98 to 100 atoms): 578 to 1,106 s each on 16 vCPUs (AMD EPYC, Intel Xeon).", "HSE06 levels in VASP, 4 runs (98 to 100 atoms): 126 to 165 s each on 16 vCPUs (AMD EPYC, Intel Xeon).", "r²SCAN optical spectrum in VASP, 4 runs (98 to 100 atoms): 466 to 779 s each on 16 vCPUs (AMD EPYC, Intel Xeon)."]}